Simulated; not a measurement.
{"material": "In(101) on ZrO₂(110) (polar orthorhombic hafnia structure)", "family": "metal films on oxides and halides", "design": {"metal": "In(101)", "substrate": "o-ZrO2(110)"}, "interface": "In(101) on ZrO₂(110) (polar orthorhombic hafnia structure)", "metal_structure": "body-centred tetragonal", "model": "A clean film on a clean face, at 0 K. It is strained to a common cell with at least six of its atoms to a layer, and never to a smaller one or a multiple of that, even where the two lattices match, so it usually meets the face at many different sites. The work of adhesion is the work to part them, or twice the metal's surface energy if that is less. The contact angle follows from it by the Young–Dupré equation.", "method": "r²SCAN+rVV10 with PAW at 450 eV, in the DFT code. The learned potential PET-MAD searched for the face's reconstruction and the film's placing, and DFT relaxed the lowest that it found, with the ceramic's lower half held and the film's outer layers rigid. There is no dipole correction. Each material's crystal and surface energy, and an insulator's band edges, were calculated once beforehand, and aren't among this design's timed runs.", "check_against_measurements": {"summary": "The work of adhesion was compared with published wetting, mostly read at second hand (Harding 1970, Ogino 1973, Li 1992, Gladkikh 2015, and others). Nearly all is of liquid drops, whose works were divided by 0.78, the median ratio of the liquids' measured tensions to the calculated surface energies. On 46 pairs, changes were 0.73 J/m² off, against 0.84 for predicting none, but changes of substrate alone were no better than predicting none, and Fe, Co and Ni on silica came out about 1 J/m² too low. So the least change is supported only for a change of metal. A single contact angle, fitted to all pairs, does better, at 0.60. Pairs that reacted in the laboratory were left out, though some are allowed here, such as Ti on MgO. The angle was not scored, and the height and the barrier are unchecked. Three pairs that were found later, on Y₂O₃ and BaTiO₃, were missed by 0.4 to 0.6 J/m², and leave those figures nearly as they are. Only 16 of the listed crystals were compared, so the rest are unchecked, as are films of Sb, Bi and compounds.", "properties": {"work of adhesion": {"bar": "missed, with an error in a change of 0.73 J/m² where at most 0.45 was allowed, and 73% of signs right where 80% were needed", "least_change_taken_as_resolved": "0.8 J/m²"}}, "failed": {"a work of adhesion's change between two substrates": "an error in a change of 0.68 J/m², against a bar of 0.45 and 0.60 for predicting no change"}}, "known_limit": "The work to part is the strained film's, while the metal's surface energy is the unstrained one. The contact angle, the cap on the work of adhesion and any interface energy therefore mix the two, and may be biased where the strain changes the film's area by over 5%, as it does in this cell. The size of that bias wasn't calculated.", "caution": "Some of these results are doubtful; see the notes after them.", "work_of_adhesion_J_per_m2": 0.89, "work_to_part_J_per_m2": 0.89, "work_to_part_before_sides_relax_J_per_m2": 1.19, "work_to_part_by_PET_MAD_J_per_m2": 0.63, "given_back_as_sides_relax_J_per_m2": {"film": 0.14, "ceramic": 0.15}, "contact_angle_degrees": 43, "metal_surface_energy_J_per_m2": 0.52, "ceramic_surface_energy_mean_of_both_faces_J_per_m2": 1.87, "first_layer_above_highest_ceramic_atom_angstrom": 2.45, "first_layer_to_nearest_ceramic_atom": {"In–O": {"least_angstrom": 2.18, "mean_angstrom": 2.99, "film_atoms": 11, "film_atoms_near_the_least": 5, "near_means_within_angstrom": 0.35}, "In–Zr": {"least_angstrom": 3.17, "mean_angstrom": 3.48, "film_atoms": 11, "film_atoms_near_the_least": 6, "near_means_within_angstrom": 0.35}}, "in_the_top_angstrom_of_a_cell_of_the_bare_face": "4 O and 2 Zr", "area_angstrom2": 111.5, "film_principal_strains": [0.0486, 0.0173], "angle_as_laid_between_film_shortest_in_plane_bond_and_face_shortest_repeat_degrees": 82.1, "k_mesh": [3, 2, 1], "electron_barrier_with_HSE06_edges_eV": 1.76, "ceramic_HSE06_gap_on_its_mesh_eV": 5.52, "barrier_range_over_the_middle_atoms_eV": 0.31, "barrier_definition": "The bulk's HSE06 conduction edge, lined up on the electrostatic potential at the slab's middle atoms, less the slab's r²SCAN+rVV10 Fermi level. The range is the span of those atoms' line-ups. That span is between single sites of a thin, relaxed slab, and isn't the mean's error. In 173 test designs the innermost atoms alone moved the mean by at most about 0.25 eV.", "bulk_HSE06_and_r2SCAN_edges_seconds_on_16_CPUs": 137, "crystals": ["ZrO₂ is indexed in Pca21, with a = 5.271 Å, b = 5.061 Å, c = 5.084 Å, as DFT relaxed it. It started from the Materials Project's entry mp-556605, which PET-MAD relaxed first."], "structure_relaxed_by_PET_MAD": {"cell_angstrom": [[-7.308, 5.084, 0.0], [-7.308, -10.169, 0.0], [0.0, 0.0, 30.93]], "elements": ["O", "O", "O", "O", "O", "O", "O", "O", "O", "Zr", "Zr", "Zr", "Zr", "Zr", "Zr", "O", "O", "O", "O", "O", "O", "Zr", "Zr", "Zr", "Zr", "Zr", "Zr", "O", "O", "O", "O", "O", "O", "O", "O", "O", "O", "O", "O", "O", "O", "O", "O", "O", "O", "Zr", "Zr", "Zr", "Zr", "Zr", "Zr", "O", "O", "O", "O", "O", "O", "Zr", "Zr", "Zr", "Zr", "Zr", "Zr", "O", "O", "O", "O", "O", "O", "O", "O", "O", "O", "O", "O", "O", "O", "O", "O", "O", "O", "Zr", "Zr", "Zr", "Zr", "Zr", "Zr", "O", "O", "O", "O", "O", "O", "Zr", "Zr", "Zr", "Zr", "Zr", "Zr", "O", "O", "O", "O", "O", "O", "O", "O", "O", "In", "In", "In", "In", "In", "In", "In", "In", "In", "In", "In", "In", "In", "In", "In", "In", "In", "In", "In", "In", "In", "In", "In", "In", "In", "In", "In", "In", "In", "In", "In", "In", "In", "In", "In", "In", "In", "In", "In", "In", "In", "In", "In", "In"], "positions_angstrom": [[-9.794, -3.877, 5.5], [-2.486, 1.207, 5.5], [-9.794, 1.207, 5.5], [-6.895, -6.737, 5.522], [-6.895, 3.432, 5.522], [-6.895, -1.652, 5.522], [-9.684, -1.245, 5.686], [-9.684, -6.33, 5.686], [-2.376, -1.245, 5.686], [-11.385, -5.068, 5.941], [-4.077, 0.016, 5.941], [-4.077, -5.068, 5.941], [-8.015, -5.159, 5.969], [-0.707, -0.075, 5.969], [-8.014, -0.075, 5.969], [-13.302, -4.239, 6.035], [-5.995, 0.846, 6.035], [-5.995, -4.239, 6.035], [-11.787, -1.805, 6.818], [-11.787, -6.889, 6.818], [-4.48, -1.805, 6.818], [-9.81, -2.55, 7.251], [-9.81, -7.635, 7.251], [-2.503, -2.55, 7.251], [-6.332, -7.603, 7.267], [-6.332, 2.565, 7.267], [-6.332, -2.519, 7.267], [-8.114, -3.813, 7.598], [-8.114, -8.898, 7.598], [-8.114, 1.271, 7.598], [-10.989, -4.342, 7.717], [-3.681, 0.742, 7.717], [-3.681, -4.342, 7.717], [-8.056, -1.252, 7.718], [-8.056, -6.336, 7.718], [-8.056, 3.832, 7.718], [-13.272, -3.821, 9.092], [-5.965, 1.264, 9.092], [-5.965, -3.821, 9.092], [-10.411, -1.83, 9.13], [-10.411, -6.914, 9.13], [-3.103, -1.83, 9.13], [-5.863, -6.356, 9.201], [-5.863, 3.813, 9.201], [-5.863, -1.271, 9.201], [-7.686, -5.062, 9.422], [-0.378, 0.022, 9.422], [-7.686, 0.022, 9.422], [-11.505, -5.102, 9.591], [-4.197, -0.018, 9.591], [-4.197, -5.102, 9.591], [-9.514, -4.374, 10.001], [-2.206, 0.711, 10.001], [-9.514, 0.711, 10.001], [-7.998, -1.817, 10.503], [-7.995, -6.895, 10.504], [-7.997, 3.26, 10.489], [-6.025, -7.636, 10.883], [-6.02, 2.539, 10.873], [-6.025, -2.547, 10.878], [-9.829, -2.537, 11.03], [-9.819, -7.62, 11.031], [-2.519, -2.532, 11.027], [-11.668, -3.83, 11.279], [-4.367, 1.256, 11.273], [-4.361, -3.829, 11.282], [-7.12, -9.431, 11.345], [-7.111, 0.728, 11.342], [-7.112, -4.353, 11.348], [-11.551, -1.289, 11.377], [-11.538, -6.373, 11.374], [-4.26, -1.291, 11.37], [-9.501, -3.802, 12.781], [-2.217, 1.281, 12.763], [-9.491, 1.286, 12.769], [-6.53, -6.871, 12.789], [-6.52, 3.302, 12.754], [-6.553, -1.799, 12.787], [-9.407, -1.278, 12.874], [-9.389, -6.367, 12.886], [-2.111, -1.272, 12.845], [-11.198, -5.1, 13.104], [-3.909, 0.006, 13.088], [-3.887, -5.074, 13.103], [-7.705, -5.099, 13.167], [-0.414, -0.02, 13.18], [-7.71, -0.016, 13.153], [-13.002, -4.378, 13.703], [-5.72, 0.718, 13.709], [-5.707, -4.361, 13.716], [-11.512, -1.763, 14.368], [-11.512, -6.862, 14.351], [-4.207, -1.775, 14.34], [-9.537, -2.576, 14.548], [-9.52, -7.69, 14.552], [-2.209, -2.547, 14.536], [-6.121, -7.664, 14.605], [-6.14, 2.558, 14.589], [-6.108, -2.549, 14.611], [-7.851, -3.799, 14.804], [-7.842, -8.855, 14.726], [-7.856, 1.266, 14.795], [-10.567, -4.327, 14.985], [-3.256, 0.726, 14.96], [-3.25, -4.329, 14.97], [-7.794, -1.312, 14.98], [-7.769, -6.382, 14.985], [-7.801, 3.739, 14.911], [-13.193, -2.805, 17.836], [-18.336, 0.18, 17.023], [-16.824, -2.403, 17.856], [-20.407, -2.127, 17.732], [-18.686, -4.727, 16.944], [-16.918, -7.194, 17.796], [-22.302, -4.959, 16.834], [-20.346, -7.344, 17.824], [-18.808, -9.896, 16.88], [-24.383, -7.17, 17.86], [-14.874, 0.034, 16.864], [-17.701, 1.034, 20.186], [-15.308, -1.546, 20.203], [-13.748, -4.641, 20.148], [-18.802, -2.116, 20.266], [-16.965, -4.931, 20.042], [-14.964, -7.724, 20.132], [-20.214, -5.262, 20.156], [-18.411, -8.276, 20.212], [-23.421, -5.674, 20.214], [-21.77, -8.637, 20.148], [-12.104, -1.147, 20.151], [-17.882, 3.022, 22.731], [-15.889, 0.249, 22.731], [-13.896, -2.524, 22.731], [-19.211, -0.213, 22.731], [-17.218, -2.986, 22.731], [-15.225, -5.76, 22.731], [-20.54, -3.448, 22.731], [-18.546, -6.222, 22.731], [-16.554, -8.995, 22.731], [-21.868, -6.684, 22.731], [-19.875, -9.457, 22.731], [-12.103, -3.489, 25.43], [-17.418, -1.178, 25.43], [-15.425, -3.951, 25.43], [-20.739, -1.64, 25.43], [-18.746, -4.413, 25.43], [-16.753, -7.187, 25.43], [-22.068, -4.876, 25.43], [-20.075, -7.649, 25.43], [-18.082, -10.422, 25.43], [-16.089, 2.058, 25.43], [-14.096, -0.716, 25.43]]}, "structure_relaxed_by_DFT": {"cell_angstrom": [[-7.308, 5.084, 0.0], [-7.308, -10.169, 0.0], [0.0, 0.0, 30.93]], "elements": ["O", "O", "O", "O", "O", "O", "O", "O", "O", "Zr", "Zr", "Zr", "Zr", "Zr", "Zr", "O", "O", "O", "O", "O", "O", "Zr", "Zr", "Zr", "Zr", "Zr", "Zr", "O", "O", "O", "O", "O", "O", "O", "O", "O", "O", "O", "O", "O", "O", "O", "O", "O", "O", "Zr", "Zr", "Zr", "Zr", "Zr", "Zr", "O", "O", "O", "O", "O", "O", "Zr", "Zr", "Zr", "Zr", "Zr", "Zr", "O", "O", "O", "O", "O", "O", "O", "O", "O", "O", "O", "O", "O", "O", "O", "O", "O", "O", "Zr", "Zr", "Zr", "Zr", "Zr", "Zr", "O", "O", "O", "O", "O", "O", "Zr", "Zr", "Zr", "Zr", "Zr", "Zr", "O", "O", "O", "O", "O", "O", "O", "O", "O", "In", "In", "In", "In", "In", "In", "In", "In", "In", "In", "In", "In", "In", "In", "In", "In", "In", "In", "In", "In", "In", "In", "In", "In", "In", "In", "In", "In", "In", "In", "In", "In", "In", "In", "In", "In", "In", "In", "In", "In", "In", "In", "In", "In"], "positions_angstrom": [[-9.794, -3.877, 5.5], [-2.486, 1.207, 5.5], [-9.794, 1.207, 5.5], [-6.895, -6.737, 5.522], [-6.895, 3.432, 5.522], [-6.895, -1.652, 5.522], [-9.684, -1.245, 5.686], [-9.684, -6.33, 5.686], [-2.376, -1.245, 5.686], [-11.385, -5.068, 5.941], [-4.077, 0.016, 5.941], [-4.077, -5.068, 5.941], [-8.015, -5.159, 5.969], [-0.707, -0.075, 5.969], [-8.014, -0.075, 5.969], [-13.302, -4.239, 6.035], [-5.995, 0.846, 6.035], [-5.995, -4.239, 6.035], [-11.787, -1.805, 6.818], [-11.787, -6.889, 6.818], [-4.48, -1.805, 6.818], [-9.81, -2.55, 7.251], [-9.81, -7.635, 7.251], [-2.503, -2.55, 7.251], [-6.332, -7.603, 7.267], [-6.332, 2.565, 7.267], [-6.332, -2.519, 7.267], [-8.114, -3.813, 7.598], [-8.114, -8.898, 7.598], [-8.114, 1.271, 7.598], [-10.989, -4.342, 7.717], [-3.681, 0.742, 7.717], [-3.681, -4.342, 7.717], [-8.056, -1.252, 7.718], [-8.056, -6.336, 7.718], [-8.056, 3.832, 7.718], [-13.272, -3.821, 9.092], [-5.965, 1.264, 9.092], [-5.965, -3.821, 9.092], [-10.411, -1.83, 9.13], [-10.411, -6.914, 9.13], [-3.103, -1.83, 9.13], [-5.863, -6.356, 9.201], [-5.863, 3.813, 9.201], [-5.863, -1.271, 9.201], [-7.686, -5.062, 9.422], [-0.378, 0.022, 9.422], [-7.686, 0.022, 9.422], [-11.505, -5.102, 9.591], [-4.197, -0.018, 9.591], [-4.197, -5.102, 9.591], [-9.514, -4.374, 10.001], [-2.206, 0.711, 10.001], [-9.514, 0.711, 10.001], [-8.0, -1.824, 10.478], [-7.998, -6.902, 10.479], [-7.999, 3.256, 10.468], [-6.031, -7.632, 10.898], [-6.028, 2.538, 10.888], [-6.03, -2.545, 10.891], [-9.829, -2.53, 11.047], [-9.821, -7.616, 11.049], [-2.521, -2.526, 11.045], [-11.67, -3.82, 11.262], [-4.367, 1.266, 11.258], [-4.363, -3.819, 11.265], [-7.118, -9.433, 11.329], [-7.111, 0.725, 11.329], [-7.113, -4.356, 11.333], [-11.546, -1.282, 11.364], [-11.534, -6.366, 11.361], [-4.254, -1.282, 11.359], [-9.496, -3.796, 12.76], [-2.212, 1.288, 12.752], [-9.489, 1.293, 12.755], [-6.515, -6.859, 12.776], [-6.503, 3.315, 12.746], [-6.532, -1.782, 12.771], [-9.398, -1.27, 12.858], [-9.383, -6.362, 12.866], [-2.103, -1.262, 12.827], [-11.2, -5.089, 13.11], [-3.911, 0.016, 13.106], [-3.892, -5.07, 13.121], [-7.705, -5.091, 13.183], [-0.413, -0.006, 13.192], [-7.712, -0.001, 13.178], [-13.008, -4.357, 13.691], [-5.725, 0.739, 13.696], [-5.714, -4.345, 13.696], [-11.507, -1.745, 14.357], [-11.508, -6.838, 14.338], [-4.206, -1.749, 14.324], [-9.523, -2.561, 14.544], [-9.517, -7.672, 14.554], [-2.211, -2.535, 14.534], [-6.119, -7.649, 14.615], [-6.134, 2.574, 14.598], [-6.111, -2.534, 14.605], [-7.844, -3.778, 14.783], [-7.843, -8.838, 14.724], [-7.856, 1.296, 14.786], [-10.57, -4.314, 14.949], [-3.275, 0.758, 14.946], [-3.281, -4.295, 14.949], [-7.78, -1.288, 14.958], [-7.766, -6.366, 14.968], [-7.791, 3.769, 14.888], [-13.127, -2.696, 17.83], [-18.431, 0.187, 16.977], [-16.953, -2.341, 17.857], [-20.5, -2.047, 17.725], [-18.611, -4.753, 16.994], [-16.856, -7.24, 17.752], [-22.326, -4.89, 16.95], [-20.316, -7.31, 17.786], [-18.711, -9.945, 16.938], [-24.27, -7.312, 17.833], [-14.926, 0.002, 16.959], [-17.745, 0.986, 20.12], [-15.242, -1.597, 20.102], [-13.762, -4.655, 20.025], [-18.855, -2.193, 20.213], [-16.936, -4.913, 19.952], [-15.014, -7.751, 20.109], [-20.258, -5.241, 20.065], [-18.443, -8.199, 20.14], [-23.445, -5.688, 20.135], [-21.843, -8.659, 20.026], [-12.046, -1.098, 20.102], [-17.867, 2.971, 22.603], [-15.874, 0.198, 22.603], [-13.881, -2.575, 22.603], [-19.196, -0.264, 22.603], [-17.203, -3.038, 22.603], [-15.21, -5.811, 22.603], [-20.524, -3.5, 22.603], [-18.532, -6.273, 22.603], [-16.538, -9.046, 22.603], [-21.853, -6.735, 22.603], [-19.86, -9.508, 22.603], [-12.088, -3.54, 25.302], [-17.403, -1.229, 25.302], [-15.41, -4.002, 25.302], [-20.724, -1.691, 25.302], [-18.731, -4.465, 25.302], [-16.738, -7.238, 25.302], [-22.053, -4.927, 25.302], [-20.06, -7.7, 25.302], [-18.067, -10.473, 25.302], [-16.074, 2.006, 25.302], [-14.081, -0.767, 25.302]]}, "notes_on_the_results": {"warnings": ["The first layer's atoms have moved sideways against one another by 0.8 Å in rms, so that layer has turned or rearranged under the rest of the film, and the results are for that structure. In PET-MAD this placing takes 0.63 J/m² to part, against a median of 0.62 for all 16."]}, "run_times": ["search of a film's placings with PET-MAD (152 atoms): 226 s on 16 vCPUs (AMD EPYC).", "r²SCAN+rVV10 relaxation of a slab, 5 runs (44 to 152 atoms): 54 to 446 s each on 16 vCPUs (AMD EPYC).", "r²SCAN+rVV10 levels of a slab (152 atoms): 132 s on 16 vCPUs (AMD EPYC)."]}